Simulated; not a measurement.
{"formula": "C13H15BrO3", "space_group": "P2_1", "property": "relaxed structure and formation energy", "method": {"name": "r²SCAN+rVV10", "program": "dft", "known_error": "On molecular and organic crystals with hydrogen in our tests, none with a Hubbard U, it put 14 formation energies 0.1 eV per atom below their measured enthalpies, and made volumes 5% too small, on average. Its competing phases and elements may have used any of our builds. Put on one zero, their energies agreed within 0.13 meV per atom in nine of ten, but about one magnetic run in fifty ended in another state."}, "notes": ["The hull is built from a list of measured and predicted phases of these elements, in the same method. Most of those were relaxed by a learned potential and then loosely by DFT, which in a few left the potential's cell as it was.", "The formation energy leaves out zero-point energy, which matters with so much hydrogen.", "The cohesive energy is relative to free atoms, and not to free molecules.", "An organic compound can lie far above the hull and still keep, since its bonds change only over high barriers.", "The groups are judged by their atoms' distances, and leave out bonds to metals.", "A label such as C1 counts that element's sites, in the structure's order.", "The formation energy is relative to graphite, H₂ molecules, O₂ molecules and solid Br₂.", "Our list of phases has no other structure of this formula, so none was compared.", "In a crystal of molecules, the gap in r²SCAN+rVV10 was typically 35 to 45% narrower than by G₀W₀ in our tests."], "caution": "Some of these results are doubtful; see the notes after them.", "values": {"formation_energy_eV_per_atom": -0.191, "energy_above_hull_meV_per_atom": 226, "cohesive_energy_eV_per_atom": 4.73, "band_gap_eV": 3.52, "gap_is_direct": false, "least_direct_gap_eV": 3.56, "density_g_per_cm3": 1.61, "volume_Å3_per_atom": 9.67, "magnetic_order": "none", "covalent_groups_of_non_metals_per_formula_unit": {"C13H15BrO3": 1}, "dimensions_of_bonding": 0, "is_polar": true, "nearest_neighbours_Å": {"H–O": 0.99, "C–H": 1.08, "C–C": 1.34, "C–O": 1.36, "C–Br": 1.91}, "neighbours": {"C1 and C3": "3 H at 1.09 to 1.10 Å and 1 C at 1.50 Å", "C2 and C9": "3 C at 1.34 to 1.51 Å", "C4, C7 and C13": "1 H at 1.08 to 1.09 Å and 2 C at 1.34 to 1.50 Å (C–C–C 116 to 127°)", "C5": "2 C at 1.39 and 1.40 Å (124° apart) and 1 Br at 1.91 Å", "C6": "2 H at 1.09 Å (106° apart) and 2 C at 1.50 and 1.54 Å (C–C–C 113°)", "C8 and C11": "1 O at 1.36 to 1.37 Å and 2 C at 1.37 to 1.39 Å", "C10": "1 H at 1.09 Å, 1 O at 1.42 Å and 2 C at 1.51 and 1.54 Å", "C12": "2 H at 1.09 Å (112° apart) and 2 O at 1.43 and 1.44 Å (O–C–O 108°)", "H1, H2, H3, H4, H5, H6, H7, H8, H9, H10, H11, H12, H13 and H14": "1 C at 1.08 to 1.10 Å", "H15": "1 O at 0.99 Å, facing 1 O at 1.70 Å (O–H···O 172°)", "O1 and O2": "2 C at 1.36 to 1.44 Å (106° apart)", "O3": "1 H at 0.99 Å and 1 C at 1.42 Å", "Br": "1 C at 1.91 Å"}, "lowest_mixture_of_other_formulas": [{"formula": "(H3O)Br·2H2O", "space_group": "Cc", "share_of_atoms": 0.344, "formation_energy_eV_per_atom": -0.978, "structure_is_from": "the Materials Project"}, {"formula": "C", "share_of_atoms": 0.344}, {"formula": "CH4", "space_group": "I-43m", "share_of_atoms": 0.312, "formation_energy_eV_per_atom": -0.258, "structure_is_from": "the Materials Project"}], "energy_above_that_mixture_meV_per_atom": 226}, "structure": {"cell": {"a": 11.331, "b": 4.719, "c": 12.423, "beta": 111.35}, "sites": [["C", "2a", 0.0803, -0.0796, 0.2312], ["C", "2a", 0.1967, 0.064, 0.2278], ["C", "2a", 0.226, 0, 0.1221], ["C", "2a", 0.2023, 0.1912, 0.7634], ["C", "2a", 0.2257, 0.1135, 0.6644], ["C", "2a", 0.2554, 0.3137, 0.4209], ["C", "2a", 0.2713, 0.2357, 0.3103], ["C", "2a", 0.2817, 0.3925, 0.8323], ["C", "2a", 0.3241, 0.225, 0.6357], ["C", "2a", 0.3432, 0.1441, 0.5253], ["C", "2a", 0.3811, 0.5062, 0.8066], ["C", "2a", 0.3794, 0.7094, 0.9692], ["C", "2a", 0.4052, 0.4259, 0.7103], ["H", "2a", 0.0027, 0.4827, 0.8439], ["H", "2a", 0.09, 0.6901, 0.2253], ["H", "2a", 0.0606, -0.0346, 0.309], ["H", "2a", 0.1468, 0.0599, 0.0434], ["H", "2a", 0.1258, 0.0976, 0.7837], ["H", "2a", 0.158, 0.285, 0.4162], ["H", "2a", 0.24, 0.7716, 0.1159], ["H", "2a", 0.3104, 0.112, 0.1226], ["H", "2a", 0.2775, 0.5386, 0.4391], ["H", "2a", 0.3201, 0.9192, 0.5089], ["H", "2a", 0.3529, 0.33, 0.2975], ["H", "2a", 0.3368, 0.9195, 0.9608], ["H", "2a", 0.4427, 0.6649, 0.0575], ["H", "2a", 0.4848, 0.5102, 0.6917], ["H", "2a", 0.4871, 0.3635, 0.5123], ["O", "2a", 0.2813, 0.4988, 0.9342], ["O", "2a", 0.4486, 0.6886, 0.8927], ["O", "2a", 0.4724, 0.172, 0.5369], ["Br", "2a", 0.1122, 0.8389, 0.5686]], "relaxed_in": "r²SCAN+rVV10", "before_relaxation": {"source": "a measured one from the Crystallography Open Database", "space_group": "P2_1", "cell": {"a": 11.831, "b": 4.88, "c": 12.324, "beta": 111.05}, "sites": [["C", "2a", 0.064, 0, 0.2161], ["C", "2a", 0.181, 0.1, 0.2118], ["C", "2a", 0.199, 0.022, 0.0997], ["C", "2a", 0.2043, 0.212, 0.7552], ["C", "2a", 0.2253, 0.129, 0.654], ["C", "2a", 0.2545, 0.318, 0.4103], ["C", "2a", 0.2595, 0.233, 0.2946], ["C", "2a", 0.2812, 0.402, 0.8205], ["C", "2a", 0.3195, 0.228, 0.6258], ["C", "2a", 0.3355, 0.147, 0.5119], ["C", "2a", 0.3782, 0.506, 0.7963], ["C", "2a", 0.3795, 0.703, 0.9599], ["C", "2a", 0.4001, 0.418, 0.6981], ["H", "2a", 0.0008, 0.6116, 0.8336], ["H", "2a", 0.0515, 0.8134, 0.1904], ["H", "2a", 0.0658, 0.0118, 0.2945], ["H", "2a", 0.1262, 0.056, 0.0347], ["H", "2a", 0.1416, 0.1405, 0.7752], ["H", "2a", 0.1716, 0.3033, 0.407], ["H", "2a", 0.2195, 0.8306, 0.1018], ["H", "2a", 0.2641, 0.1288, 0.0919], ["H", "2a", 0.2784, 0.5086, 0.4242], ["H", "2a", 0.3138, 0.9535, 0.4959], ["H", "2a", 0.3292, 0.2841, 0.2814], ["H", "2a", 0.3492, 0.8871, 0.9602], ["H", "2a", 0.4338, 0.6586, 0.038], ["H", "2a", 0.4658, 0.483, 0.6813], ["H", "2a", 0.468, 0.3371, 0.5002], ["O", "2a", 0.2829, 0.516, 0.9241], ["O", "2a", 0.4433, 0.685, 0.8796], ["O", "2a", 0.4589, 0.1827, 0.522], ["Br", "2a", 0.1148, 0.864, 0.5623]]}}, "measured": ["Measured at 296 K: a = 11.831 Å, b = 4.880 Å, c = 12.324 Å and β = 111.05° (Zhang et al., Chemical communications (Cambridge, England), 2020; COD 7126944). The relaxed volume is 6.8% smaller. In the measured cell, the relaxed fractional coordinates put the farthest atom 0.72 Å from its measured place."], "notes_on_the_results": {"notes": ["DFT reaches this structure both by itself and after a learned potential has taken the relaxation's first steps. No distortion of lower symmetry was looked for, except any that an order of spins or orbitals brings, so the crystal may be unstable against one.", "The crystal's relaxation moved far from the starting structure.", "Its volume ends 7% smaller than in the measured structure from which it began. The calculation leaves out thermal and zero-point expansion.", "The strongest bonds, judged by their lengths, form separate C₁₃H₁₅O₃Br groups, and the shortest contact between those is H–O at 1.70 Å. Between atoms other than H it is O–O at 2.69 Å.", "No moments survive from a start with parallel spins.", "The band gap is indirect, from a point near k = (0, 0.43, 0.44) to the zone-boundary point k = (0.5, 0, 0). The least direct gap lies at the zone-boundary point k = (0.5, 0, 0). Here k is in the reciprocal axes of the conventional cell."]}, "run_times": {"relaxation_and_ground_state": ["The learned potential PET-MAD, first guess at the structure, which DFT may not use (64 atoms): 33 s on 4 vCPUs (Intel Xeon).", "r²SCAN+rVV10 single point, 2 runs (64 atoms, 16 k-points, spin-polarised): 16 to 21 s each on 16 vCPUs (AMD EPYC).", "r²SCAN+rVV10 relaxation, 4 runs (64 atoms): from 16 s (15 k-points, 4 steps) to 40 s (16 k-points, 14 steps) on 16 vCPUs (AMD EPYC), summing to 2.0 min.", "r²SCAN+rVV10 single point with band energies, 3 runs (64 atoms, 16 k-points): from 14 s (bands at 10 k-points) to 63 s (bands at 62 k-points) on 16 vCPUs, summing to 2.1 min.", "Together these used 77 vCPU-minutes."]}}